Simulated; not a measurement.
{"formula": "Lu2SnCl2", "space_group": "P-3m1", "property": "band gap", "method": {"name": "HSE06, without phonons or spin–orbit coupling, but for the values that name the coupling", "program": "dft", "known_error": "In our tests HSE06 closed several narrow gaps, of up to 0.3 eV, and an optical one of 0.75 eV. A zero can also be false where the real crystal has a lower symmetry."}, "notes": ["The calculation keeps the crystal's symmetry, so it could miss a gap that needs orbitals or charges to order, or atoms to pair."], "structure": {"cell": {"a": 4.098, "c": 9.131}, "sites": [["Lu", "2d", "1/3", "2/3", 0.189], ["Sn", "1a", 0, 0, 0], ["Cl", "2d", "1/3", "2/3", 0.651]], "relaxed_in": "r²SCAN+rVV10", "starting_structure": "a guess, made by putting other elements into a structure that a learned potential had relaxed, and scaling its cell"}, "values": {"band_gap_eV": 0.0, "band_gap_with_spin_orbit_eV": 0.0}, "ground_state": {"method": "r²SCAN+rVV10", "program": "dft", "energy_above_hull_meV_per_atom": 134, "band_gap_eV": 0.0, "band_gap_with_spin_orbit_eV": 0.0, "magnetic_order": "none"}, "notes_on_the_results": {"notes": ["The valence and conduction bands overlap, by at least 0.10 eV.", "When HSE06 is made self-consistent with spin–orbit coupling, any gap is still under 0.05 eV."]}, "run_times": {"this_property": ["HSE06 single point with band energies (5 atoms, 144 k-points, bands at 2 k-points): 29 s on 16 vCPUs (Intel Xeon).", "HSE06+SOC single point (5 atoms, 144 k-points): 3.9 min on 16 vCPUs (Intel Xeon).", "Together these used 69 vCPU-minutes."]}}